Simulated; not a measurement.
{"series": "Defects between the atoms in Al2O3, at a charge of −1, as scatterers of heat", "what_changes": "the guest", "about": "These values are gathered from the members' own records, and the series may have further members that aren't given here. A pair of members is compared in the methods that have both. The methods disagree on it if two put it in opposite orders, each by more than any stated margin, and it's otherwise too close to tell if one is within that margin. Signs are counted likewise. A percentage is null where the mean size is within the margin. Agreement between methods doesn't show that they're right.", "quantities": [{"quantity": "the thermal resistivity that 1e20 defects per cm³ add at 300 K, in m K/kW", "methods_and_checks": ["Each value is from VASP's force constants in that method, our T-matrix for one defect, and phono3py's Boltzmann equation, with our own sum over the three lowest branches. HSE06 and PBEsol take part of their force constants from r²SCAN, so the three aren't independent. Scattering by free carriers is left out, and for dopants that give them the measured added resistivity is typically four times r²SCAN's. For other impurities r²SCAN's is typically off by a factor of 1.6, either way. Both missed our pass mark of 1.5. Defects nearly always lower the conductivity, so the tally of signs says little here."], "members": [{"member": "H", "r²SCAN": 4.35, "HSE06": 4.35, "PBEsol": 4.06}, {"member": "F", "r²SCAN": 5.1, "HSE06": 5.18, "PBEsol": 5.28}, {"member": "P", "r²SCAN": 15.4, "HSE06": 16.1, "PBEsol": 15.5}], "agreement": {"all methods": {"on_each_member's_sign": {"agree": 3, "disagree": 0}, "on_each_pair's_order": {"agree": 3, "disagree": 0}}, "HSE06 against r²SCAN": {"on_each_member's_sign": {"agree": 3, "disagree": 0}, "on_each_pair's_order": {"agree": 3, "disagree": 0}, "mean_difference": 0.26, "mean_absolute_difference_as_percent_of_the_mean_size": 3.1, "mean_absolute_difference_in_changes_between_members_as_percent_of_their_mean_size": 6.3}, "PBEsol against r²SCAN": {"on_each_member's_sign": {"agree": 3, "disagree": 0}, "on_each_pair's_order": {"agree": 3, "disagree": 0}, "mean_difference": -0.00333, "mean_absolute_difference_as_percent_of_the_mean_size": 2.3, "mean_absolute_difference_in_changes_between_members_as_percent_of_their_mean_size": 4.3}}}, {"quantity": "the fall in the conductivity, as a mean over directions, at 300 K with 1e20 defects per cm³, in per cent", "methods_and_checks": ["Each value is from VASP's force constants in that method, our T-matrix for one defect, and phono3py's Boltzmann equation, with our own sum over the three lowest branches. HSE06 and PBEsol take part of their force constants from r²SCAN, so the three aren't independent. Scattering by free carriers is left out, and for dopants that give them the measured added resistivity is typically four times r²SCAN's. For other impurities r²SCAN's is typically off by a factor of 1.6, either way. Both missed our pass mark of 1.5. Defects nearly always lower the conductivity, so the tally of signs says little here."], "members": [{"member": "H", "r²SCAN": 14.4, "HSE06": 13.8, "PBEsol": 12.7}, {"member": "F", "r²SCAN": 16.5, "HSE06": 16.0, "PBEsol": 15.9}, {"member": "P", "r²SCAN": 37.4, "HSE06": 37.1, "PBEsol": 35.8}], "agreement": {"margin": 1.0, "all methods": {"on_each_member's_sign": {"agree": 3, "disagree": 0}, "on_each_pair's_order": {"agree": 3, "disagree": 0}}, "HSE06 against r²SCAN": {"on_each_member's_sign": {"agree": 3, "disagree": 0}, "on_each_pair's_order": {"agree": 3, "disagree": 0}, "mean_difference": -0.467, "mean_absolute_difference_as_percent_of_the_mean_size": 2.0, "mean_absolute_difference_in_changes_between_members_as_percent_of_their_mean_size": 1.3}, "PBEsol against r²SCAN": {"on_each_member's_sign": {"agree": 3, "disagree": 0}, "on_each_pair's_order": {"agree": 3, "disagree": 0}, "mean_difference": -1.3, "mean_absolute_difference_as_percent_of_the_mean_size": 5.7, "mean_absolute_difference_in_changes_between_members_as_percent_of_their_mean_size": 4.8}}}]}